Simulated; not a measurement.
{"material": "amorphous Si₀.₈Zr₀.₂O₂ on Si", "family": "amorphous insulators on silicon, germanium and other cubic channels", "design": {"channel": "Si", "host": "Si", "guest": "Zr", "share": 0.2, "nitrogen": 0}, "what": "one periodic stack of amorphous Si₀.₈Zr₀.₂O₂ and Si(001), with two interfaces", "formula": "Zr8O96Si120", "method": "A stack is periodic, with two abrupt interfaces on Si(001), and has no native oxide, interlayer, hydrogen or fixed charge. The insulator has just enough extra anions to take the electrons of the faces' cut bonds. The insulator was melted and quenched between the faces by the learned potential PET-MAD, with every mass set to 25 u, under restraints that keep the channel whole, its back bonds free of anions, the anions apart and the film unpolarised. Then r²SCAN relaxed it for up to about eight steps at one k-point, with the channel's inner planes held, and lined up the two sides by the potentials at their atoms. The insulator's edges are medians over 6 cells of the glass alone, which PET-MAD quenched and r²SCAN relaxed. They are from PBE0 with 1/ε∞ of exact exchange, in one snapshot of PET-MAD's zero-point and 300 K vibrations. The channel's edges are HSE06's at r²SCAN's lattice, with the valence edge raised as spin–orbit coupling raises r²SCAN's. The code is our DFT code, but for the channel's lattice and spin–orbit shift and the glass's ε∞, which are VASP's.", "check_against_measurements": {"summary": "This method failed its check, against internal photoemission from one group on 12 channels and photoemission from seven groups on silicon. Between channels, a change in the insulator's conduction edge over the channel's valence edge was 0.68 eV off (root mean square), where 0.5 was allowed and predicting no change gives 0.70. A change of insulator was 0.69 eV off for electrons, against 0.64, and 0.87 for holes, against 0.92. Without silica, both were about twice as far off as predicting no change. Against internal photoemission, the conduction edges of insulators other than silica lay 0.5 eV too low on silicon, on average, and 0.5 eV too high on germanium. Barriers for holes were 0.7 eV too high on average, and Al₂O₃'s and HfO₂'s on silicon 0.9 to 2.3 eV too high. Nine of the alloy channels weren't compared, SiGe among them. The channel's gap, which the barrier for electrons subtracts, is unchecked, as are the density, the permittivity and the bonds.", "properties": {}}, "caveats": ["The potential feels no long-range field, and it sets where the ions near the interface end up, and so the interface's dipole. Melting eight pairs again in r²SCAN moved their mean barriers by up to 0.7 eV, and the standard errors leave that out.", "A stack has a gap if r²SCAN gives it over 0.3 eV at its one k-point. The others are averaged in, and the mean is unsound if they are the majority.", "By our own rule, a cell is partly crystallised if its cations' strongest Bragg peak is over half a perfect crystal's. Glassy ones have 0.15 to 0.4 of it, and some lie between.", "The hybrid's gaps of these glasses can miss those of real films by about 2 eV either way. Silica's is 9.9 eV against a measured 8.9 (Afanas'ev and Stesmans, 2000)."], "against_photoemission": "This very pair wasn't compared. In the check's SiO₂ on Si, the insulator's conduction edge over the channel's valence edge is 0.11 eV below the median of 3 series of measurements (whose values span 0.2 eV), and the barrier for holes is 1.13 eV above the median of 5 series of measurements (whose values span 0.5 eV). This design may miss by another amount.", "this_stack": {"electron_barrier_ev": 2.593, "hole_barrier_ev": 5.27, "r2scan_gap_at_one_k_point_ev": 0.444}, "mean_of_all_stacks": {"electron_barrier_ev": 2.382, "hole_barrier_ev": 5.482, "percent_with_a_gap": 80.0}, "partly_crystallised": false, "strongest_bragg_peak_of_the_cations": 0.176, "mean_atom_of_the_channel_faces": {"bonds_to_insulator_anions": 2.062, "bonds_to_insulator_cations": 0.0, "bonds_along_the_face": 0.0, "share_with_under_four_bonds": 0.062}, "largest_force_left_ev_angstrom": 0.135, "quench_ps": 13.8, "structure_from_learned_potential": {"lattice_angstrom": [[10.88, 0.0, 0.0], [0.0, 10.88, 0.0], [0.0, 0.0, 30.798]], "sites_fractional": [["Si", 0.016, 0.0214, 0.4237], ["Si", 0.2275, 0.2118, 0.4339], ["Si", 0.987, 0.4645, 0.443], ["Si", 0.2683, 0.773, 0.4398], ["Si", 0.4709, 0.9845, 0.4402], ["Si", 0.765, 0.2739, 0.4384], ["Si", 0.5028, 0.5343, 0.4601], ["Si", 0.735, 0.7126, 0.4416], ["Si", 0.1275, 0.3695, 0.3967], ["Si", 0.3765, 0.1188, 0.3918], ["Si", 0.1247, 0.8643, 0.393], ["Si", 0.3788, 0.6197, 0.4021], ["Si", 0.6144, 0.385, 0.4002], ["Si", 0.8618, 0.1309, 0.3921], ["Si", 0.6246, 0.8685, 0.4024], ["Si", 0.8795, 0.6123, 0.3987], ["Si", 0.0009, 0.2506, 0.3514], ["Si", 0.2475, 0.9968, 0.3503], ["Si", 0.9939, 0.7417, 0.3528], ["Si", 0.2526, 0.5005, 0.3551], ["Si", 0.5042, 0.2535, 0.3536], ["Si", 0.742, 0.992, 0.3537], ["Si", 0.499, 0.7478, 0.3554], ["Si", 0.7471, 0.4948, 0.3538], ["Si", 0.125, 0.125, 0.3091], ["Si", 0.375, 0.375, 0.3091], ["Si", 0.125, 0.625, 0.3091], ["Si", 0.375, 0.875, 0.3091], ["Si", 0.625, 0.125, 0.3091], ["Si", 0.875, 0.375, 0.3091], ["Si", 0.625, 0.625, 0.3091], ["Si", 0.875, 0.875, 0.3091], ["Si", 0.0, 0.0, 0.2649], ["Si", 0.25, 0.25, 0.2649], ["Si", 0.0, 0.5, 0.2649], ["Si", 0.25, 0.75, 0.2649], ["Si", 0.5, 0.0, 0.2649], ["Si", 0.75, 0.25, 0.2649], ["Si", 0.5, 0.5, 0.2649], ["Si", 0.75, 0.75, 0.2649], ["Si", 0.125, 0.375, 0.2208], ["Si", 0.375, 0.125, 0.2208], ["Si", 0.125, 0.875, 0.2208], ["Si", 0.375, 0.625, 0.2208], ["Si", 0.625, 0.375, 0.2208], ["Si", 0.875, 0.125, 0.2208], ["Si", 0.625, 0.875, 0.2208], ["Si", 0.875, 0.625, 0.2208], ["Si", 0.0, 0.25, 0.1766], ["Si", 0.25, 0.0, 0.1766], ["Si", 0.0, 0.75, 0.1766], ["Si", 0.25, 0.5, 0.1766], ["Si", 0.5, 0.25, 0.1766], ["Si", 0.75, 0.0, 0.1766], ["Si", 0.5, 0.75, 0.1766], ["Si", 0.75, 0.5, 0.1766], ["Si", 0.125, 0.125, 0.1325], ["Si", 0.375, 0.375, 0.1325], ["Si", 0.125, 0.625, 0.1325], ["Si", 0.375, 0.875, 0.1325], ["Si", 0.625, 0.125, 0.1325], ["Si", 0.875, 0.375, 0.1325], ["Si", 0.625, 0.625, 0.1325], ["Si", 0.875, 0.875, 0.1325], ["Si", 0.0032, 0.0022, 0.0858], ["Si", 0.2512, 0.2479, 0.0862], ["Si", 0.994, 0.5055, 0.0897], ["Si", 0.2548, 0.751, 0.0867], ["Si", 0.4982, 0.0042, 0.0873], ["Si", 0.7441, 0.2567, 0.0885], ["Si", 0.4972, 0.5079, 0.0869], ["Si", 0.7478, 0.7511, 0.0879], ["Si", 0.1093, 0.371, 0.0498], ["Si", 0.3789, 0.1273, 0.0391], ["Si", 0.1387, 0.8793, 0.0408], ["Si", 0.3854, 0.6354, 0.0387], ["Si", 0.6281, 0.3932, 0.0435], ["Si", 0.8689, 0.1341, 0.0452], ["Si", 0.6274, 0.8802, 0.0444], ["Si", 0.8778, 0.6344, 0.0428], ["Si", 0.9698, 0.2815, 0.0036], ["Si", 0.2816, 0.9794, 0.9913], ["Si", 0.0369, 0.7246, 0.0023], ["Si", 0.2535, 0.5625, 0.9841], ["Si", 0.5157, 0.26, 0.0007], ["Si", 0.7713, 0.9849, 0.0026], ["Si", 0.4995, 0.7809, 0.9944], ["Si", 0.7732, 0.4976, 0.9973], ["Si", 0.9226, 0.861, 0.9397], ["Si", 0.2043, 0.1528, 0.6493], ["O", 0.2863, 0.6412, 0.9402], ["O", 0.4393, 0.7361, 0.5724], ["O", 0.6388, 0.0911, 0.5501], ["O", 0.1807, 0.0665, 0.8522], ["Si", 0.2892, 0.3213, 0.7166], ["Si", 0.3792, 0.756, 0.6733], ["O", 0.3764, 0.8622, 0.6366], ["Si", 0.0402, 0.4446, 0.8601], ["Si", 0.6675, 0.1263, 0.9335], ["O", 0.6852, 0.3899, 0.8634], ["Si", 0.2825, 0.5772, 0.8925], ["Si", 0.4968, 0.6081, 0.5556], ["O", 0.0558, 0.4937, 0.4889], ["O", 0.1721, 0.4061, 0.7315], ["O", 0.8684, 0.5927, 0.5886], ["O", 0.8359, 0.9936, 0.509], ["O", 0.7374, 0.3656, 0.7057], ["Zr", 0.7147, 0.6934, 0.8098], ["O", 0.3744, 0.2881, 0.7576], ["O", 0.9352, 0.4607, 0.7381], ["Zr", 0.068, 0.7381, 0.7752], ["Si", 0.4954, 0.0908, 0.5367], ["Si", 0.9529, 0.4888, 0.6104], ["O", 0.7189, 0.7245, 0.6381], ["O", 0.2447, 0.4199, 0.9669], ["O", 0.6411, 0.6013, 0.455], ["Si", 0.6958, 0.6849, 0.9219], ["O", 0.4924, 0.0583, 0.4854], ["Zr", 0.3729, 0.087, 0.8852], ["Si", 0.9117, 0.1563, 0.7872], ["O", 0.071, 0.4457, 0.8083], ["O", 0.3667, 0.8577, 0.8034], ["O", 0.7249, 0.194, 0.4804], ["O", 0.7949, 0.8138, 0.5652], ["O", 0.027, 0.7582, 0.95], ["O", 0.9089, 0.5074, 0.8698], ["O", 0.116, 0.1132, 0.4446], ["Si", 0.3331, 0.3552, 0.9308], ["O", 0.6645, 0.6646, 0.871], ["Si", 0.8659, 0.8521, 0.5216], ["O", 0.0116, 0.3088, 0.8827], ["O", 0.1678, 0.0069, 0.6512], ["O", 0.3712, 0.4571, 0.8942], ["O", 0.253, 0.4119, 0.5332], ["Si", 0.7881, 0.4778, 0.7357], ["Si", 0.7018, 0.3464, 0.8144], ["O", 0.5099, 0.0785, 0.7563], ["O", 0.031, 0.4226, 0.5718], ["O", 0.9678, 0.9989, 0.6054], ["O", 0.9677, 0.0603, 0.8231], ["Si", 0.1067, 0.673, 0.6667], ["O", 0.7206, 0.998, 0.9521], ["O", 0.2507, 0.6712, 0.7702], ["O", 0.3941, 0.8814, 0.9791], ["Si", 0.7655, 0.1202, 0.524], ["O", 0.5069, 0.6765, 0.6742], ["O", 0.2817, 0.2335, 0.4818], ["O", 0.3239, 0.194, 0.6207], ["O", 0.3889, 0.8248, 0.7212], ["O", 0.6876, 0.8673, 0.798], ["O", 0.8941, 0.7012, 0.7963], ["O", 0.9451, 0.9437, 0.6877], ["O", 0.2583, 0.6698, 0.668], ["Zr", 0.9185, 0.1723, 0.6136], ["O", 0.1166, 0.5955, 0.9999], ["O", 0.4513, 0.4842, 0.5808], ["O", 0.7777, 0.2008, 0.9105], ["O", 0.7307, 0.6072, 0.7152], ["Si", 0.6479, 0.6321, 0.6706], ["O", 0.8704, 0.3851, 0.9779], ["O", 0.2665, 0.2402, 0.9075], ["O", 0.3707, 0.3853, 0.6781], ["Si", 0.2989, 0.8214, 0.8496], ["O", 0.2006, 0.7389, 0.4846], ["O", 0.587, 0.2843, 0.7918], ["O", 0.439, 0.2338, 0.5441], ["O", 0.3683, 0.8794, 0.4509], ["O", 0.6995, 0.9388, 0.7059], ["Si", 0.715, 0.3707, 0.6536], ["O", 0.8083, 0.7819, 0.9198], ["Si", 0.4677, 0.1991, 0.7835], ["Si", 0.0502, 0.3856, 0.7606], ["Si", 0.0373, 0.9333, 0.6458], ["Si", 0.3675, 0.8608, 0.5838], ["O", 0.3266, 0.677, 0.8576], ["Si", 0.8236, 0.0238, 0.7013], ["Zr", 0.5753, 0.9126, 0.7515], ["O", 0.6454, 0.5014, 0.6455], ["O", 0.8126, 0.1314, 0.6646], ["Zr", 0.0853, 0.1284, 0.911], ["O", 0.4102, 0.1533, 0.8284], ["O", 0.3613, 0.9062, 0.8847], ["O", 0.2287, 0.0357, 0.9454], ["O", 0.8894, 0.8963, 0.9904], ["O", 0.645, 0.6229, 0.5614], ["O", 0.4257, 0.9865, 0.5643], ["O", 0.8418, 0.0843, 0.7491], ["Si", 0.3603, 0.3269, 0.5111], ["O", 0.9769, 0.9763, 0.9127], ["O", 0.5441, 0.1068, 0.906], ["Zr", 0.8237, 0.3786, 0.9055], ["O", 0.5806, 0.7273, 0.9525], ["O", 0.0664, 0.7892, 0.6365], ["O", 0.0845, 0.2243, 0.6302], ["O", 0.4604, 0.609, 0.5045], ["O", 0.0458, 0.5483, 0.6456], ["O", 0.0901, 0.9209, 0.7729], ["Zr", 0.4416, 0.3362, 0.6215], ["Si", 0.3779, 0.7439, 0.7685], ["O", 0.8202, 0.2561, 0.81], ["O", 0.7405, 0.5467, 0.9449], ["O", 0.2321, 0.194, 0.6987], ["O", 0.8124, 0.7692, 0.4821], ["O", 0.5246, 0.7075, 0.7718], ["O", 0.1469, 0.5266, 0.8815], ["O", 0.0517, 0.6941, 0.7144], ["O", 0.4572, 0.396, 0.4792], ["O", 0.1458, 0.8367, 0.8426], ["O", 0.8551, 0.1997, 0.5537], ["O", 0.0121, 0.8263, 0.5254], ["O", 0.7293, 0.4762, 0.785], ["O", 0.4556, 0.3174, 0.9563], ["O", 0.8554, 0.3793, 0.6298], ["Si", 0.1452, 0.7629, 0.5328], ["O", 0.8772, 0.3657, 0.4528], ["Si", 0.7542, 0.6877, 0.5884], ["O", 0.1418, 0.6256, 0.5535], ["Si", 0.0961, 0.9771, 0.8221], ["O", 0.6363, 0.1927, 0.9799], ["O", 0.0298, 0.2087, 0.9637], ["Si", 0.1227, 0.4856, 0.5363], ["O", 0.0201, 0.2404, 0.7655], ["O", 0.6169, 0.2787, 0.6322], ["O", 0.231, 0.8506, 0.5622]]}, "structure_after_r2scan": {"lattice_angstrom": [[10.88, 0.0, 0.0], [0.0, 10.88, 0.0], [0.0, 0.0, 30.798]], "sites_fractional": [["Si", 0.0186, 0.0244, 0.4206], ["Si", 0.2235, 0.2078, 0.4359], ["Si", 0.9838, 0.4613, 0.4437], ["Si", 0.2663, 0.7721, 0.4411], ["Si", 0.4676, 0.9799, 0.4412], ["Si", 0.7653, 0.2716, 0.4397], ["Si", 0.5051, 0.5232, 0.458], ["Si", 0.7333, 0.7119, 0.4418], ["Si", 0.1266, 0.3679, 0.398], ["Si", 0.3754, 0.1184, 0.3937], ["Si", 0.1247, 0.8619, 0.3933], ["Si", 0.3757, 0.6193, 0.4039], ["Si", 0.6139, 0.3847, 0.4028], ["Si", 0.8579, 0.1299, 0.3927], ["Si", 0.6228, 0.8677, 0.4031], ["Si", 0.879, 0.6118, 0.3995], ["Si", 0.001, 0.2495, 0.3518], ["Si", 0.2479, 0.9978, 0.3507], ["Si", 0.9931, 0.7403, 0.3527], ["Si", 0.2516, 0.5, 0.3555], ["Si", 0.5037, 0.2536, 0.3544], ["Si", 0.7401, 0.9906, 0.3535], ["Si", 0.4968, 0.7463, 0.3559], ["Si", 0.7465, 0.4939, 0.3544], ["Si", 0.125, 0.125, 0.3091], ["Si", 0.375, 0.375, 0.3091], ["Si", 0.125, 0.625, 0.3091], ["Si", 0.375, 0.875, 0.3091], ["Si", 0.625, 0.125, 0.3091], ["Si", 0.875, 0.375, 0.3091], ["Si", 0.625, 0.625, 0.3091], ["Si", 0.875, 0.875, 0.3091], ["Si", 0.0, 0.0, 0.2649], ["Si", 0.25, 0.25, 0.2649], ["Si", 0.0, 0.5, 0.2649], ["Si", 0.25, 0.75, 0.2649], ["Si", 0.5, 0.0, 0.2649], ["Si", 0.75, 0.25, 0.2649], ["Si", 0.5, 0.5, 0.2649], ["Si", 0.75, 0.75, 0.2649], ["Si", 0.125, 0.375, 0.2208], ["Si", 0.375, 0.125, 0.2208], ["Si", 0.125, 0.875, 0.2208], ["Si", 0.375, 0.625, 0.2208], ["Si", 0.625, 0.375, 0.2208], ["Si", 0.875, 0.125, 0.2208], ["Si", 0.625, 0.875, 0.2208], ["Si", 0.875, 0.625, 0.2208], ["Si", 0.0, 0.25, 0.1766], ["Si", 0.25, 0.0, 0.1766], ["Si", 0.0, 0.75, 0.1766], ["Si", 0.25, 0.5, 0.1766], ["Si", 0.5, 0.25, 0.1766], ["Si", 0.75, 0.0, 0.1766], ["Si", 0.5, 0.75, 0.1766], ["Si", 0.75, 0.5, 0.1766], ["Si", 0.125, 0.125, 0.1325], ["Si", 0.375, 0.375, 0.1325], ["Si", 0.125, 0.625, 0.1325], ["Si", 0.375, 0.875, 0.1325], ["Si", 0.625, 0.125, 0.1325], ["Si", 0.875, 0.375, 0.1325], ["Si", 0.625, 0.625, 0.1325], ["Si", 0.875, 0.875, 0.1325], ["Si", 0.0027, 0.0018, 0.0863], ["Si", 0.2444, 0.2505, 0.0881], ["Si", 0.997, 0.5024, 0.0897], ["Si", 0.255, 0.7494, 0.0871], ["Si", 0.4964, 0.0053, 0.0879], ["Si", 0.7446, 0.2559, 0.0892], ["Si", 0.497, 0.5072, 0.0874], ["Si", 0.7468, 0.7519, 0.0885], ["Si", 0.1325, 0.3912, 0.0468], ["Si", 0.369, 0.1285, 0.0421], ["Si", 0.1363, 0.8764, 0.0418], ["Si", 0.3806, 0.6294, 0.0393], ["Si", 0.627, 0.39, 0.0439], ["Si", 0.8711, 0.1363, 0.0457], ["Si", 0.6248, 0.88, 0.0454], ["Si", 0.8792, 0.6367, 0.0443], ["Si", 0.981, 0.2864, 0.0073], ["Si", 0.2801, 0.9771, 0.9943], ["Si", 0.0358, 0.7244, 0.0013], ["Si", 0.2398, 0.5341, 0.9911], ["Si", 0.5089, 0.2529, 0.0039], ["Si", 0.77, 0.9867, 0.0049], ["Si", 0.4946, 0.7765, 0.997], ["Si", 0.7768, 0.496, 0.0005], ["Si", 0.9158, 0.8652, 0.9417], ["Si", 0.1978, 0.1428, 0.6503], ["O", 0.2845, 0.6197, 0.9465], ["O", 0.4361, 0.7275, 0.5726], ["O", 0.635, 0.0872, 0.5519], ["O", 0.1741, 0.0599, 0.8536], ["Si", 0.2855, 0.3094, 0.7169], ["Si", 0.374, 0.7483, 0.6745], ["O", 0.3734, 0.8529, 0.6374], ["Si", 0.038, 0.4353, 0.8619], ["Si", 0.6567, 0.1183, 0.938], ["O", 0.689, 0.3889, 0.8636], ["Si", 0.2803, 0.5651, 0.898], ["Si", 0.4938, 0.5991, 0.5552], ["O", 0.0533, 0.4906, 0.4901], ["O", 0.1699, 0.3938, 0.7337], ["O", 0.8646, 0.5882, 0.591], ["O", 0.8335, 0.9912, 0.5115], ["O", 0.7331, 0.3584, 0.7063], ["Zr", 0.7107, 0.6834, 0.8122], ["O", 0.3734, 0.2755, 0.7571], ["O", 0.932, 0.4528, 0.7393], ["Zr", 0.0622, 0.7319, 0.7759], ["Si", 0.4919, 0.085, 0.5378], ["Si", 0.9485, 0.4819, 0.6111], ["O", 0.7123, 0.7197, 0.6386], ["O", 0.2434, 0.3997, 0.9653], ["O", 0.6396, 0.6047, 0.4576], ["Si", 0.6923, 0.6822, 0.925], ["O", 0.4908, 0.054, 0.4867], ["Zr", 0.3696, 0.0756, 0.8853], ["Si", 0.9053, 0.1466, 0.7872], ["O", 0.065, 0.4347, 0.8098], ["O", 0.3549, 0.8461, 0.8067], ["O", 0.7208, 0.1929, 0.482], ["O", 0.7908, 0.8081, 0.5659], ["O", 0.0257, 0.7667, 0.95], ["O", 0.9108, 0.5054, 0.8725], ["O", 0.1107, 0.1102, 0.4477], ["Si", 0.3392, 0.3452, 0.9305], ["O", 0.6632, 0.6602, 0.8738], ["Si", 0.8631, 0.8485, 0.5225], ["O", 0.0032, 0.3003, 0.8842], ["O", 0.1619, 0.9968, 0.6525], ["O", 0.3772, 0.4505, 0.8954], ["O", 0.2495, 0.4063, 0.5359], ["Si", 0.785, 0.4709, 0.7357], ["Si", 0.6988, 0.3404, 0.8151], ["O", 0.5157, 0.0695, 0.7572], ["O", 0.0275, 0.4168, 0.5728], ["O", 0.9613, 0.9913, 0.6066], ["O", 0.9603, 0.0512, 0.8234], ["Si", 0.1015, 0.6643, 0.6673], ["O", 0.7277, 0.9943, 0.9528], ["O", 0.2427, 0.6624, 0.7727], ["O", 0.3928, 0.8808, 0.9817], ["Si", 0.7607, 0.1172, 0.5249], ["O", 0.503, 0.6707, 0.677], ["O", 0.2723, 0.2263, 0.485], ["O", 0.3162, 0.1839, 0.6215], ["O", 0.3797, 0.8162, 0.723], ["O", 0.6812, 0.8566, 0.7994], ["O", 0.8887, 0.6939, 0.798], ["O", 0.9414, 0.9334, 0.6888], ["O", 0.2532, 0.6615, 0.6697], ["Zr", 0.9116, 0.1642, 0.6146], ["O", 0.1017, 0.5915, 0.9952], ["O", 0.4485, 0.4784, 0.5828], ["O", 0.7573, 0.2121, 0.9193], ["O", 0.7282, 0.601, 0.7157], ["Si", 0.6439, 0.627, 0.6714], ["O", 0.8756, 0.3866, 0.9815], ["O", 0.2727, 0.2305, 0.9065], ["O", 0.3647, 0.3745, 0.678], ["Si", 0.2859, 0.8108, 0.8528], ["O", 0.198, 0.734, 0.4859], ["O", 0.579, 0.2796, 0.7955], ["O", 0.4336, 0.2279, 0.5461], ["O", 0.3655, 0.8771, 0.4552], ["O", 0.6975, 0.9239, 0.7066], ["Si", 0.7095, 0.365, 0.6541], ["O", 0.8042, 0.7791, 0.9235], ["Si", 0.4663, 0.1887, 0.784], ["Si", 0.0461, 0.3758, 0.7619], ["Si", 0.0317, 0.9241, 0.6462], ["Si", 0.3653, 0.8526, 0.5842], ["O", 0.3123, 0.6682, 0.8623], ["Si", 0.8191, 0.0125, 0.7016], ["Zr", 0.5728, 0.9009, 0.7518], ["O", 0.6415, 0.496, 0.6469], ["O", 0.8062, 0.1211, 0.6658], ["Zr", 0.0854, 0.1268, 0.9141], ["O", 0.4066, 0.1369, 0.8276], ["O", 0.3482, 0.8959, 0.8878], ["O", 0.2256, 0.0324, 0.9483], ["O", 0.8884, 0.8962, 0.9933], ["O", 0.6416, 0.6144, 0.5627], ["O", 0.4243, 0.9797, 0.5661], ["O", 0.8355, 0.0718, 0.7498], ["Si", 0.3548, 0.3213, 0.5119], ["O", 0.9692, 0.9812, 0.9146], ["O", 0.5383, 0.0936, 0.9084], ["Zr", 0.8209, 0.3798, 0.9085], ["O", 0.5762, 0.7239, 0.9548], ["O", 0.0607, 0.78, 0.6373], ["O", 0.0764, 0.2156, 0.6333], ["O", 0.4598, 0.5953, 0.5046], ["O", 0.0411, 0.5385, 0.6473], ["O", 0.0884, 0.9141, 0.7744], ["Zr", 0.4348, 0.3261, 0.6206], ["Si", 0.3696, 0.7364, 0.7705], ["O", 0.8126, 0.2451, 0.8097], ["O", 0.7388, 0.5444, 0.9479], ["O", 0.2274, 0.1816, 0.6999], ["O", 0.8108, 0.7679, 0.4827], ["O", 0.5159, 0.6993, 0.7742], ["O", 0.1491, 0.5051, 0.8849], ["O", 0.0468, 0.6866, 0.7152], ["O", 0.4498, 0.3869, 0.4795], ["O", 0.1334, 0.8299, 0.8449], ["O", 0.8481, 0.1969, 0.5558], ["O", 0.0088, 0.8222, 0.5278], ["O", 0.7256, 0.4688, 0.785], ["O", 0.4613, 0.3084, 0.9571], ["O", 0.8507, 0.3731, 0.631], ["Si", 0.1417, 0.7572, 0.5337], ["O", 0.8746, 0.3641, 0.4565], ["Si", 0.7495, 0.6823, 0.5889], ["O", 0.1372, 0.6204, 0.5551], ["Si", 0.0897, 0.9706, 0.8237], ["O", 0.6152, 0.158, 0.9872], ["O", 0.0329, 0.2102, 0.966], ["Si", 0.1193, 0.4809, 0.537], ["O", 0.0139, 0.2308, 0.7661], ["O", 0.6104, 0.2726, 0.6335], ["O", 0.2273, 0.8438, 0.5641]]}, "definitions": "The barrier for holes is the channel's valence edge less the insulator's, and that for electrons is the insulator's conduction edge less the channel's. By our own rule, the glass's valence edge passes over one filled level for every 20 anions, which in oxides usually puts it 0.2 to 0.7 eV under the highest, and with nitrogen can put it further. Its conduction edge passes over up to as many empty levels that are spread over fewer than ten atoms.", "run_times": ["r²SCAN and HSE06 on the channel's crystal in our DFT code (8 atoms): 26 s on 16 vCPUs (Intel Xeon).", "melt, quench and vibrations of the glass with PET-MAD, 6 runs (105 atoms): 2,096 to 2,919 s each on 4 vCPUs (AMD EPYC).", "r²SCAN relaxation of the glass in our DFT code, 6 runs (105 atoms): 147 to 298 s each on 16 vCPUs (AMD EPYC, Intel Xeon).", "levels of the glass in our DFT code, once with HSE06 and twice with dielectric-dependent PBE0, 6 runs (105 atoms): 172 to 448 s each on 16 vCPUs (AMD EPYC, Intel Xeon).", "melt and quench of the insulator on the channel with PET-MAD, 10 runs (224 atoms): 577 to 1,143 s each on 16 vCPUs (AMD EPYC, Intel Xeon).", "r²SCAN relaxation of the stack in our DFT code, 10 runs (224 atoms): 92 to 252 s each on 16 vCPUs (AMD EPYC, Intel Xeon)."]}